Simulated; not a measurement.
{"material": "amorphous Zr₀.₇Si₀.₃O₂ on SiGe", "family": "amorphous insulators on silicon, germanium and other cubic channels", "design": {"channel": "SiGe", "host": "Zr", "guest": "Si", "share": 0.3, "nitrogen": 0}, "what": "one cell of amorphous Zr₀.₇Si₀.₃O₂", "formula": "Zr24O68Si10", "method": "Quenched from the melt with the learned potential PET-MAD, which also gave the vibrations, and relaxed with its cell in r²SCAN (our DFT code). The gap with vibrations is from one snapshot, so its difference from the gap at rest is noisy. A gap is at Γ. It passes over one filled level for every 20 anions, and up to as many empty ones that are spread over fewer than ten atoms. The optical permittivity is from r²SCAN in VASP.", "check_against_measurements": {"summary": "This method failed its check, against internal photoemission from one group on 12 channels and photoemission from seven groups on silicon. Between channels, a change in the insulator's conduction edge over the channel's valence edge was 0.68 eV off (root mean square), where 0.5 was allowed and predicting no change gives 0.70. A change of insulator was 0.69 eV off for electrons, against 0.64, and 0.87 for holes, against 0.92. Without silica, both were about twice as far off as predicting no change. Against internal photoemission, the conduction edges of insulators other than silica lay 0.5 eV too low on silicon, on average, and 0.5 eV too high on germanium. Barriers for holes were 0.7 eV too high on average, and Al₂O₃'s and HfO₂'s on silicon 0.9 to 2.3 eV too high. Nine of the alloy channels weren't compared, SiGe among them. The channel's gap, which the barrier for electrons subtracts, is unchecked, as are the density, the permittivity and the bonds.", "properties": {}}, "caveats": ["By our own rule, a cell is partly crystallised if its cations' strongest Bragg peak is over half a perfect crystal's. Glassy ones have 0.15 to 0.4 of it, and some lie between.", "The hybrid's gaps of these glasses can miss those of real films by about 2 eV either way. Silica's is 9.9 eV against a measured 8.9 (Afanas'ev and Stesmans, 2000)."], "quench_ps": 13.8, "partly_crystallised": false, "density_g_cm3": 4.36, "optical_permittivity_zz": 3.79, "gap_ev": {"r2scan": 4.419, "hse06": 5.516, "dielectric_dependent_pbe0": 6.419, "dielectric_dependent_pbe0_with_vibrations": 6.112}, "cations": {"Si": {"anions_around": 4.1, "median_bond_angstrom": 1.636}, "Zr": {"anions_around": 6.625, "median_bond_angstrom": 2.138}}, "largest_force_left_ev_angstrom": 0.036, "structure_from_learned_potential": {"lattice_angstrom": [[11.129, 0.0, 0.0], [0.0, 11.129, 0.0], [0.0, 0.0, 11.129]], "sites_fractional": [["O", 0.4866, 0.9788, 0.8548], ["Si", 0.5367, 0.2626, 0.2647], ["Zr", 0.3105, 0.0989, 0.1623], ["Zr", 0.4839, 0.8481, 0.2173], ["O", 0.465, 0.0127, 0.1025], ["O", 0.227, 0.2513, 0.0364], ["O", 0.6126, 0.8522, 0.5388], ["Zr", 0.3954, 0.1186, 0.5026], ["Si", 0.8673, 0.6713, 0.0766], ["Zr", 0.9098, 0.9548, 0.7886], ["O", 0.3452, 0.1345, 0.6979], ["O", 0.3123, 0.4995, 0.3603], ["Zr", 0.0934, 0.1003, 0.9711], ["Zr", 0.8083, 0.4405, 0.8229], ["O", 0.6406, 0.2652, 0.1568], ["O", 0.6305, 0.7587, 0.8464], ["O", 0.8324, 0.3591, 0.3211], ["O", 0.6655, 0.0284, 0.0036], ["Zr", 0.7341, 0.7097, 0.29], ["O", 0.4623, 0.9464, 0.3922], ["Zr", 0.1591, 0.619, 0.4118], ["Si", 0.7755, 0.7269, 0.831], ["O", 0.2832, 0.0986, 0.3461], ["O", 0.1348, 0.2139, 0.8057], ["O", 0.1397, 0.0464, 0.1309], ["O", 0.5633, 0.0705, 0.5934], ["O", 0.3889, 0.3845, 0.7795], ["O", 0.8291, 0.1088, 0.2095], ["O", 0.4272, 0.8483, 0.6919], ["Zr", 0.5678, 0.6394, 0.9915], ["O", 0.2814, 0.0629, 0.9273], ["O", 0.0084, 0.2616, 0.0974], ["Zr", 0.6577, 0.0144, 0.4321], ["O", 0.8485, 0.8034, 0.1402], ["O", 0.0635, 0.2974, 0.604], ["O", 0.0684, 0.0786, 0.5815], ["O", 0.127, 0.4424, 0.4561], ["Zr", 0.2943, 0.9563, 0.7739], ["O", 0.0023, 0.6485, 0.0317], ["O", 0.9176, 0.1525, 0.7383], ["O", 0.6812, 0.2873, 0.811], ["O", 0.8226, 0.3685, 0.6475], ["Zr", 0.7352, 0.4069, 0.4682], ["O", 0.2581, 0.8108, 0.8679], ["O", 0.1804, 0.3097, 0.2681], ["O", 0.2363, 0.6553, 0.0442], ["Si", 0.1367, 0.3246, 0.1286], ["O", 0.0559, 0.6409, 0.5638], ["O", 0.2942, 0.9652, 0.5459], ["Si", 0.5256, 0.0515, 0.9739], ["O", 0.4094, 0.6257, 0.8714], ["O", 0.6132, 0.7229, 0.148], ["Zr", 0.4826, 0.52, 0.7234], ["O", 0.4329, 0.7696, 0.0396], ["O", 0.6677, 0.5756, 0.3904], ["O", 0.092, 0.9844, 0.8162], ["O", 0.6647, 0.9094, 0.2742], ["O", 0.833, 0.0274, 0.5072], ["O", 0.5765, 0.4575, 0.5774], ["Zr", 0.4909, 0.5395, 0.4234], ["O", 0.1287, 0.4629, 0.0975], ["O", 0.104, 0.6457, 0.2471], ["O", 0.8282, 0.5893, 0.1899], ["O", 0.8709, 0.8173, 0.8996], ["O", 0.9826, 0.4591, 0.7919], ["Zr", 0.6056, 0.9063, 0.717], ["Zr", 0.6026, 0.3418, 0.9827], ["Zr", 0.8802, 0.7144, 0.574], ["Zr", 0.3188, 0.2327, 0.8429], ["O", 0.4805, 0.7133, 0.3507], ["O", 0.8123, 0.6142, 0.7404], ["Si", 0.3266, 0.7187, 0.952], ["Zr", 0.2124, 0.9355, 0.3709], ["O", 0.6179, 0.5033, 0.8476], ["Si", 0.2387, 0.3704, 0.3897], ["O", 0.42, 0.6248, 0.5757], ["Si", 0.0516, 0.182, 0.6853], ["O", 0.5562, 0.3811, 0.3472], ["O", 0.5287, 0.48, 0.0612], ["Si", 0.9733, 0.9841, 0.5172], ["O", 0.9201, 0.0368, 0.9715], ["O", 0.9776, 0.876, 0.6186], ["Zr", 0.9977, 0.4577, 0.6141], ["O", 0.7744, 0.6332, 0.9645], ["O", 0.5452, 0.148, 0.3575], ["O", 0.303, 0.8987, 0.2186], ["O", 0.7819, 0.8196, 0.7027], ["O", 0.8651, 0.5357, 0.51], ["O", 0.7849, 0.3709, 0.002], ["Zr", 0.8339, 0.2835, 0.1687], ["O", 0.0358, 0.944, 0.3929], ["O", 0.4111, 0.2511, 0.1961], ["O", 0.7096, 0.2288, 0.5021], ["Zr", 0.7403, 0.1888, 0.6729], ["Zr", 0.426, 0.8115, 0.5151], ["Si", 0.1182, 0.6059, 0.1072], ["O", 0.4868, 0.1943, 0.9472], ["O", 0.2565, 0.7657, 0.4358], ["O", 0.733, 0.0287, 0.7661], ["O", 0.3228, 0.2883, 0.4739], ["O", 0.8377, 0.7777, 0.4206], ["Zr", 0.8044, 0.9771, 0.0992]]}, "structure_after_r2scan": {"lattice_angstrom": [[11.323, 0.087, 0.056], [0.087, 11.552, -0.126], [0.056, -0.126, 10.363]], "sites_fractional": [["O", 0.4963, 0.9829, 0.8431], ["Si", 0.5286, 0.264, 0.2535], ["Zr", 0.3036, 0.1027, 0.1494], ["Zr", 0.4769, 0.8608, 0.2042], ["O", 0.4653, 0.0177, 0.1003], ["O", 0.2159, 0.2523, 0.0336], ["O", 0.6091, 0.8068, 0.5287], ["Zr", 0.4071, 0.1049, 0.495], ["Si", 0.854, 0.6704, 0.1084], ["Zr", 0.9049, 0.9623, 0.796], ["O", 0.3677, 0.135, 0.6923], ["O", 0.3223, 0.4785, 0.3462], ["Zr", 0.0811, 0.1098, 0.9686], ["Zr", 0.8079, 0.4585, 0.8315], ["O", 0.6299, 0.2599, 0.1368], ["O", 0.6318, 0.7605, 0.8442], ["O", 0.8264, 0.3593, 0.3076], ["O", 0.6678, 0.0269, 0.0042], ["Zr", 0.7023, 0.7297, 0.323], ["O", 0.4377, 0.9317, 0.3827], ["Zr", 0.1997, 0.6091, 0.4413], ["Si", 0.7759, 0.7384, 0.8431], ["O", 0.2822, 0.0939, 0.347], ["O", 0.1437, 0.2144, 0.7794], ["O", 0.1332, 0.0591, 0.1346], ["O", 0.5795, 0.0437, 0.5627], ["O", 0.4176, 0.3766, 0.8252], ["O", 0.7996, 0.107, 0.2324], ["O", 0.4428, 0.8343, 0.6973], ["Zr", 0.5627, 0.6471, 0.9917], ["O", 0.2841, 0.0706, 0.9281], ["O", 0.0012, 0.2677, 0.0991], ["Zr", 0.6966, 0.0632, 0.4003], ["O", 0.8447, 0.8022, 0.1692], ["O", 0.0235, 0.2831, 0.5691], ["O", 0.0771, 0.0705, 0.5692], ["O", 0.1699, 0.436, 0.5042], ["Zr", 0.3176, 0.9532, 0.7683], ["O", 0.9868, 0.6362, 0.0649], ["O", 0.9264, 0.1531, 0.7441], ["O", 0.679, 0.2916, 0.8111], ["O", 0.8164, 0.3806, 0.6488], ["Zr", 0.739, 0.4193, 0.466], ["O", 0.259, 0.8176, 0.8633], ["O", 0.1699, 0.3111, 0.2819], ["O", 0.2133, 0.6541, 0.0311], ["Si", 0.128, 0.3273, 0.1331], ["O", 0.0718, 0.6305, 0.5782], ["O", 0.3, 0.9581, 0.5641], ["Si", 0.534, 0.0577, 0.9691], ["O", 0.3985, 0.626, 0.8624], ["O", 0.6168, 0.7541, 0.1355], ["Zr", 0.4704, 0.511, 0.7228], ["O", 0.417, 0.7572, 0.0462], ["O", 0.6642, 0.5787, 0.4177], ["O", 0.0797, 0.9869, 0.8292], ["O", 0.6621, 0.9252, 0.278], ["O", 0.8498, 0.0328, 0.5029], ["O", 0.5621, 0.4505, 0.5723], ["Zr", 0.4925, 0.5331, 0.4055], ["O", 0.128, 0.4586, 0.0921], ["O", 0.1227, 0.6219, 0.2721], ["O", 0.7922, 0.6006, 0.2199], ["O", 0.8477, 0.8418, 0.9264], ["O", 0.9808, 0.4522, 0.8001], ["Zr", 0.6183, 0.9006, 0.6964], ["Zr", 0.5816, 0.3527, 0.9689], ["Zr", 0.9028, 0.7103, 0.5797], ["Zr", 0.3208, 0.2285, 0.8428], ["O", 0.489, 0.7054, 0.3346], ["O", 0.83, 0.6287, 0.7501], ["Si", 0.3126, 0.7167, 0.9478], ["Zr", 0.218, 0.9319, 0.3637], ["O", 0.6155, 0.5148, 0.8362], ["Si", 0.2542, 0.3611, 0.3989], ["O", 0.3891, 0.6091, 0.559], ["Si", 0.05, 0.1811, 0.6651], ["O", 0.5635, 0.3801, 0.3344], ["O", 0.5335, 0.4955, 0.071], ["Si", 0.9828, 0.9766, 0.508], ["O", 0.9087, 0.0531, 0.9901], ["O", 0.985, 0.8765, 0.6175], ["Zr", 0.0035, 0.4501, 0.6102], ["O", 0.7739, 0.6425, 0.975], ["O", 0.5411, 0.1514, 0.346], ["O", 0.2945, 0.9065, 0.1933], ["O", 0.7928, 0.8242, 0.7057], ["O", 0.8806, 0.535, 0.5046], ["O", 0.7733, 0.3838, 0.0056], ["Zr", 0.8223, 0.272, 0.1531], ["O", 0.0414, 0.9319, 0.3744], ["O", 0.4013, 0.2552, 0.189], ["O", 0.7162, 0.2332, 0.4955], ["Zr", 0.7561, 0.195, 0.6766], ["Zr", 0.4271, 0.7982, 0.5105], ["Si", 0.1137, 0.5959, 0.1188], ["O", 0.4895, 0.1911, 0.9421], ["O", 0.2586, 0.7692, 0.4291], ["O", 0.7371, 0.0347, 0.7541], ["O", 0.3418, 0.2759, 0.4735], ["O", 0.8387, 0.7744, 0.4296], ["Zr", 0.796, 0.9618, 0.1073]]}, "run_times": ["r²SCAN and HSE06 on the channel's crystal in our DFT code (8 atoms): 40 s on 16 vCPUs (AMD EPYC).", "melt, quench and vibrations of the glass with PET-MAD, 6 runs (102 atoms): 1,764 to 1,959 s each on 4 vCPUs (AMD EPYC).", "r²SCAN relaxation of the glass in our DFT code, 6 runs (102 atoms): 129 to 312 s each on 16 vCPUs (AMD EPYC, Intel Xeon).", "levels of the glass in our DFT code, once with HSE06 and twice with dielectric-dependent PBE0, 6 runs (102 atoms): 191 to 314 s each on 16 vCPUs (AMD EPYC, Intel Xeon).", "melt and quench of the insulator on the channel with PET-MAD, 10 runs (224 atoms): 493 to 1,827 s each on 16 vCPUs (AMD EPYC, Intel Xeon).", "r²SCAN relaxation of the stack in our DFT code, 10 runs (224 atoms): 147 to 304 s each on 16 vCPUs (AMD EPYC, Intel Xeon)."]}